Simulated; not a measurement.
{"formula": "Rb2SrMgBr6", "space_group": "P2_1/c", "property": "relaxed structure and formation energy", "method": {"name": "r²SCAN+rVV10", "program": "dft"}, "notes": ["A learned potential took the relaxation's first steps, and DFT finished it. No distortion of lower symmetry was looked for, except any that an order of spins or orbitals brings, so the crystal may be unstable against one.", "The hull is built from a list of measured and predicted phases of these elements, in the same method. Most of those were relaxed by a learned potential and then loosely by DFT, which in a few left the potential's cell as it was.", "A label such as Br1 counts that element's sites, in the structure's order.", "The formation energy is relative to bcc Rb, fcc Sr (ferromagnetic in r²SCAN+rVV10, unlike the real metal; the moments lower that metal by about 8 meV per Sr atom), hcp Mg and solid Br₂.", "Our list of phases has no other structure of this formula, so none was compared.", "The gap of a halide in r²SCAN+rVV10 is typically 25 to 35% too narrow, by our tests."], "values": {"formation_energy_eV_per_atom": -2.038, "energy_above_hull_meV_per_atom": 25, "cohesive_energy_eV_per_atom": 3.47, "band_gap_eV": 5.02, "gap_is_direct": false, "least_direct_gap_eV": 5.05, "density_g_per_cm3": 3.78, "volume_Å3_per_atom": 33.46, "magnetic_order": "none", "dimensions_of_bonding": 3, "is_polar": false, "nearest_neighbours_Å": {"Mg–Br": 2.67, "Sr–Br": 2.99, "Rb–Br": 3.41}, "neighbours": {"Rb": "8 Br at 3.41 to 3.81 Å [1 more Br at 4.31 Å]", "Sr": "6 Br (2 at 2.99, 2 at 3.00 and 2 at 3.01 Å) [SrBr₆ octahedron]", "Mg": "6 Br (2 at 2.67, 2 at 2.68 and 2 at 2.69 Å) [MgBr₆ octahedron]", "Br1": "1 Mg at 2.67 Å, 1 Sr at 2.99 Å and 2 Rb at 3.43 and 3.44 Å", "Br2": "1 Mg at 2.68 Å, 1 Sr at 3.01 Å and 3 Rb (1 at 3.41, 1 at 3.66 and 1 at 3.81 Å)", "Br3": "1 Mg at 2.69 Å, 1 Sr at 3.00 Å and 3 Rb (1 at 3.44, 1 at 3.68 and 1 at 3.73 Å)"}, "lowest_mixture_of_other_formulas": [{"formula": "RbMgBr3", "space_group": "P6_3/mmc", "share_of_atoms": 0.417, "formation_energy_eV_per_atom": -1.848, "structure_is_by_analogy": true}, {"formula": "RbSr2Br5", "space_group": "P2_1/c", "share_of_atoms": 0.4, "formation_energy_eV_per_atom": -2.347, "structure_is_from": "the Materials Project"}, {"formula": "Rb4MgBr6", "space_group": "R-3c", "share_of_atoms": 0.183, "formation_energy_eV_per_atom": -1.931, "structure_is_from": "Alexandria"}], "energy_above_that_mixture_meV_per_atom": 25}, "structure": {"cell": {"a": 7.637, "b": 7.936, "c": 13.39, "beta": 124.45}, "sites": [["Rb", "4e", 0.2725, 0.066, 0.752], ["Sr", "2a", 0, 0, 0], ["Mg", "2d", 0.5, 0, 0.5], ["Br", "4e", 0.1862, 0.0114, 0.2653], ["Br", "4e", 0.2521, 0.6859, 0.0398], ["Br", "4e", 0.3579, 0.2155, 0.0405]], "relaxed_in": "r²SCAN+rVV10", "before_relaxation": {"source": "a calculated one from the Alexandria database", "space_group": "P2_1/c", "cell": {"a": 7.861, "b": 8.057, "c": 13.676, "beta": 124.75}, "sites": [["Rb", "4e", 0.2677, 0.0552, 0.7516], ["Sr", "2a", 0, 0, 0], ["Mg", "2d", 0.5, 0, 0.5], ["Br", "4e", 0.1898, 0.0147, 0.2654], ["Br", "4e", 0.2603, 0.6942, 0.0382], ["Br", "4e", 0.3483, 0.2229, 0.0401]]}}, "notes_on_the_results": {"notes": ["Through its 6 Br, Sr shares corners with 6 Mg. Through its 6 Br, Mg shares corners with 6 Sr. That count leaves out Rb.", "No moments survive from a start with parallel spins.", "The band gap is indirect, from the zone-boundary point k = (0.5, 0.5, −0.5) to Γ. The least direct gap lies at Γ. Here k is in the reciprocal axes of the conventional cell."], "on_the_method": {"known_error": "On compounds with a large volume per atom in our tests, it missed measured formation enthalpies by 0.06 eV per atom and volumes by 1.7% on average. Its competing phases and elements may have used any of our builds. Put on one zero, their energies agreed within 0.13 meV per atom in nine of ten, but about one magnetic run in fifty ended in another state."}}, "run_times": {"relaxation_and_ground_state": ["The learned potential PET-MAD, first guess at the structure, which DFT may not use (20 atoms): 12 s on 4 vCPUs (AMD EPYC).", "r²SCAN+rVV10 single point, 2 runs (20 atoms): 13 s (18 k-points, spin-polarised) and 17 s (75 k-points) on 16 vCPUs (Intel Xeon).", "r²SCAN+rVV10 relaxation (20 atoms, 18 k-points, 5 steps): 10 s on 16 vCPUs (AMD EPYC).", "r²SCAN+rVV10 single point with band energies, 3 runs (20 atoms, 18 k-points): from 9 s (bands at 17 k-points) to 28 s (bands at 67 k-points) on 16 vCPUs (Intel Xeon), summing to 58 s.", "Together these used 27 vCPU-minutes."]}}